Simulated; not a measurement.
{"formula": "Lu2MnSe4", "space_group": "Fd-3m", "property": "magnetic ground state among collinear orders", "method": {"name": "r²SCAN+rVV10", "program": "dft", "known_error": "On insulators without a U in our tests, it told rightly whether a magnet has a net moment or is an antiferromagnet in 124 of 135, missed measured ordered moments by 0.4 μB on average, and gave an order to 9 of 22 that really have none. Its competing phases and elements may have used one too. Put on one zero, their energies agreed within 0.13 meV per atom in nine of ten, but about one magnetic run in fifty ended in another state."}, "notes": ["The moments are spins alone, and a site's is that within a sphere whose radius is about 0.4 of its atom's shortest bond.", "Without a U, the gap in r²SCAN+rVV10 of a compound with moments on an open d shell can be several times too narrow."], "caution": "Some of these results are doubtful; see the notes after them.", "values": {"magnetic_order": "antiferromagnetic", "kind_of_order_is_decided_in_this_method": true, "net_moment_μB_per_formula_unit": 0.0, "site_moments_μB": {"Mn": [4.33, -4.33]}, "list_of_orders": [{"order": "the ground state's order (spins opposed in half of the Mn–Mn pairs at 4.91 Å)", "energy_meV_per_magnetic_atom": -6.0}, {"order": "spins opposed in 1/4 of the Mn–Mn pairs at 4.91 Å", "energy_meV_per_magnetic_atom": -5.6}, {"order": "spins opposed in 3/4 of the Mn–Mn pairs at 4.91 Å", "energy_meV_per_magnetic_atom": -4.0}, {"order": "spins opposed in all of the Mn–Mn pairs at 4.91 Å", "energy_meV_per_magnetic_atom": -2.8}, {"order": "parallel spins", "energy_meV_per_magnetic_atom": 0}]}, "structure": {"origin_choice": 2, "cell": {"a": 11.35}, "sites": [["Lu", "16c", 0, 0, 0], ["Mn", "8b", 0.375, 0.375, 0.375], ["Se", "32e", 0.2457, 0.2457, 0.2457]], "relaxed_in": "r²SCAN+rVV10", "starting_structure": "a calculated one from the Materials Project"}, "ground_state": {"method": "r²SCAN+rVV10", "program": "dft", "energy_above_hull_meV_per_atom": 9}, "notes_on_the_results": {"notes": ["By their coarse meshes of k-points, the list's energies can be several meV off.", "Spins are opposed in half of the Mn–Mn pairs at 4.91 Å. The spins form alternating (110) layers, 4.0 Å apart.", "This is the lowest state found from five collinear starts. The list's distances and energies, per Mn, are from rougher runs with fewer k-points, on the structure relaxed from parallel spins. With the full k-points, and relaxed only where that promised a gain, this state lies 5.7 meV per Mn below parallel spins. Relaxing this order promised next to no gain, so its structure is the one to which the parallel start relaxed."]}}